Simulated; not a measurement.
{"formula": "Y6Fe2Cu", "space_group": "Immm", "property": "orbital make-up of the electronic states", "method": {"name": "r²SCAN, with Löwdin's projections of the states", "program": "our DFT code", "known_error": "In our tests on 61 crystals, our DFT code and VASP agreed within 0.05 eV on a centre and 1 point on a share nine times in ten, but another choice of orbitals often changes a share by 10 to 60% of itself, and typically moves a centre by 0.1 eV, or by 0.3 for an early metal's d and 0.7 for a metal's p."}, "notes": ["Our DFT code projects the states on free atoms' orbitals, made orthogonal by Löwdin's method, and our own script averages over energy, so counts and shares are approximate.", "A shell's centre is the mean energy of the middle 80% of its filled states, over all its element's atoms, and its marks are the means around their 10% and 90% points. Its count includes its share of the bonds, so a formally empty shell has one too.", "Energies are from the Fermi level, and states are counted down to −12 eV, or −17 for Y 4d. A shell may have gaps between its marks, so its centre is a mean and needn't be a level. Weight in a distant band can pull a mark far out, and the centre too.", "Densities of states are of both spins, and are converged to about 5%, except beside narrow peaks and in dips. Those at the Fermi level are averaged over about 0.1 eV, so beside a steep edge they take in its tail.", "The rest of the states lies in shells that aren't named, such as most elements' outer s, or in no orbital, as between the atoms. Most metals' empty p shells aren't projected on, so their neighbours' counts and shares take in part of that weight.", "The d shell of Y is wide enough to take in part of the neighbours' states, so its weight in the filled states and at the Fermi level can be too high.", "The remaining notes are on the crystal's structure and ground state.", "r²SCAN puts the magnetic metals Cr, Fe and Co too low in energy beside many of their compounds, so one that has been made can seem unstable, most of all where that element is among its competing phases.", "r²SCAN can give a metal moments that are too large, or that the real one lacks, and can choose the wrong order."], "caution": "The crystal's structure or ground state is in some doubt; see the notes after the results.", "structure": {"cell": {"a": 9.405, "b": 9.7, "c": 9.889}, "sites": [["Y", "8l", 0, 0.1987, 0.1822], ["Y", "8m", 0.3082, 0, 0.2463], ["Y", "8n", 0.3211, 0.2666, 0], ["Fe", "4e", 0.1245, 0, 0], ["Fe", "4i", 0, 0, 0.3904], ["Cu", "2b", 0, 0.5, 0.5], ["Cu", "2d", 0.5, 0, 0.5]], "relaxed_in": "r²SCAN", "starting_structure": "a calculated one from the Alexandria database"}, "values": {"filled_shells": {"Y 4d": {"electrons_per_atom": 2.1, "centre_eV": -1.32, "lower_mark_eV": -3.1, "upper_mark_eV": -0.2}, "Fe 3d": {"electrons_per_atom": 6.8, "centre_eV": -2.21, "lower_mark_eV": -3.4, "upper_mark_eV": -0.7}, "Cu 3d": {"electrons_per_atom": 9.7, "centre_eV": -2.86, "lower_mark_eV": -3.1, "upper_mark_eV": -2.5}}, "states_at_the_fermi_level_per_eV_per_atom": 0.99, "mean_states_per_eV_per_atom_in_ranges_from_the_fermi_level": {"−1.5 to 0 eV": 1.01, "−0.3 to 0 eV": 1.06, "0 to 0.3 eV": 0.83, "0 to 1.5 eV": 1.09}, "shares_at_the_fermi_level_percent": {"Y 4d": 67, "Fe 3d": 15, "Cu 3d": 2, "the rest": 16}, "states_at_the_fermi_level_per_eV_per_atom_of_its_element": {"Y 4d": 0.99, "Fe 3d": 0.67, "Cu 3d": 0.16}}, "ground_state": {"method": "r²SCAN", "program": "our DFT code", "energy_above_hull_meV_per_atom": 100, "magnetic_order": "antiferromagnetic"}, "notes_on_the_results": {"notes": ["Within 1.5 eV of the Fermi level the density of states, per eV and atom and averaged over about 0.1 eV, is highest (1.67) at the upper end of that range. Within 1.5 eV of the Fermi level it is lowest (0.77) at −1.15 eV.", "The remaining notes are on the crystal's structure and ground state.", "Against the structure on which the magnetic orders were first compared, the lowest one's relaxation strains the crystal by up to 2.5% and shifts atoms by up to 0.07 Å."]}, "run_times": {"this_property": ["Our DFT code, r²SCAN single point with density of states (36 atoms, 4×4×4 k-mesh, 7×7×7 k-mesh for the density of states, spin-polarised): 21 min on 16 vCPUs (AMD EPYC)."]}}